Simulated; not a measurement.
{"formula": "Zr3Mn8Si", "space_group": "Cm", "property": "Bader charges", "method": {"name": "r²SCAN, with Bader's analysis of the density", "program": "our DFT code", "known_error": "In our tests on over 100 crystals, our DFT code's and VASP's mean charges of an element differed by 0.01 e in the median, and by about 0.3 e at most, in perchlorates, where our DFT code's match a calculation with all the electrons."}, "notes": ["Sites are numbered by element in the order of the structure's list, and are given only where an element's atoms differ by 0.05 e or more.", "A Bader charge is not an oxidation state: in a salt it's usually smaller, and in an alloy it also counts how the atoms share the space.", "Our own script averages the atoms' charges, and gives any maximum of the density on a bond between two like atoms of a non-metal or metalloid to those atoms.", "Electrons between the atoms, as in an electride, count as an atom's unless the density has a maximum there.", "The remaining notes are on the crystal's structure and ground state.", "A non-collinear magnetic order, of which none was calculated, may be lower.", "r²SCAN can give a metal moments that are too large, or that the real one lacks, and can choose the wrong order.", "r²SCAN's large moments on Mn made several metals' volumes over 5% too large in our tests."], "structure": {"cell": {"a": 8.808, "b": 5.219, "c": 8.109, "beta": 90.58}, "sites": [["Zr", "2a", 0, 0, 0], ["Zr", "2a", 0.0011, 0, 0.634], ["Zr", "2a", 0.3201, 0, 0.1569], ["Mn", "2a", 0.4856, 0, 0.8162], ["Mn", "2a", 0.6578, 0, 0.0685], ["Mn", "2a", 0.6614, 0, 0.5711], ["Mn", "2a", 0.833, 0, 0.3213], ["Mn", "4b", 0.0777, 0.2436, 0.3297], ["Mn", "4b", 0.2456, 0.2459, 0.819], ["Si", "2a", 0.3142, 0, 0.5162]], "relaxed_in": "r²SCAN", "starting_structure": "a calculated one from the Materials Project"}, "values": {"mean_charges_e": {"Zr": 1.23, "Mn": -0.36, "Si": -0.77}, "charges_of_unlike_sites_e": {"Mn1": -0.4, "Mn2": -0.51, "Mn3": -0.21, "Mn4": -0.3, "Mn5": -0.33, "Mn6": -0.42}, "mean_basin_volumes_Å3": {"Zr": 15.2, "Mn": 15.1, "Si": 20.0}}, "ground_state": {"method": "r²SCAN", "program": "our DFT code", "energy_above_hull_meV_per_atom": 166, "magnetic_order": "antiferromagnetic"}, "notes_on_the_results": {"notes": ["The remaining notes are on the crystal's structure and ground state.", "The crystal's relaxation began in space group P3m1 with 12 atoms in the primitive cell, and didn't keep that symmetry."]}, "run_times": {"this_property": ["Our DFT code, r²SCAN single point with Bader charges (24 atoms, 240 k-points, spin-polarised): 5.3 min on 16 vCPUs (Intel Xeon)."]}}